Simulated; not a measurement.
{"formula": "YBi(PO4)2", "space_group": "I-4m2", "property": "point defect", "of": {"defect": "Y on Bi's site"}, "method": {"name": "r²SCAN supercell at one k-point, searched from several starting structures in PBEsol, corrected for its size, and set against HSE06's band edges", "program": "VASP 6.6.1, with our DFT code for the band edges and the permittivity, and pydefect 0.10.1 for the correction"}, "notes": ["Charges from +2 to −2 were calculated, in a supercell of 72 atoms whose images lie 9.9 Å apart. There, at one mean-value k-point, away from Γ, VASP relaxed 16 defect structures with PBEsol, and then, with r²SCAN, the best at each charge that the defect held. A relaxation stops, often at its first step in the second functional, once it is predicted to gain under 4 meV more in the first or 8 meV in the second, and that gain is counted. One that runs out of steps may have up to 50 meV left. The size correction (after Kumagai and Oba) uses a static permittivity of 13.4 to 16.6 by axis.", "O₂ is taken as no richer than at 1000 K and 1 bar, and all else is at 0 K.", "The remaining notes are on the crystal's structure and ground state.", "With spin–orbit coupling a gap in r²SCAN is usually too narrow, so it needn't be nearer the real one than the gap without."], "caution": "Some of these results are doubtful; see the notes after them.", "structure": {"cell": {"a": 7.015, "c": 6.11}, "sites": [["Y", "2a", 0, 0, 0], ["Bi", "2c", 0, 0.5, 0.25], ["P", "2b", 0, 0, 0.5], ["P", "2d", 0, 0.5, 0.75], ["O", "8i", 0.1696, 0, 0.6606], ["O", "8i", 0.3247, 0, 0.0966]], "relaxed_in": "r²SCAN", "starting_structure": "a calculated one, made by putting other elements into a structure from the Materials Project or the Crystallography Open Database and relaxing it with the learned potential PET-OMat"}, "values": {"host_band_gap_eV": 6.24, "stable_charges": [0], "further_charges_may_be_stable": true, "transition_levels": [], "formation_energy_with_fermi_level_at_valence_band_top_eV": {"0": -0.16}, "formation_energy_with_fermi_level_in_mid_gap_eV": -0.16, "growth_for_these_energies": {"favours_the_defect": "most", "chemical_potentials_from_elements_at_0_K_eV": {"Y": -8.83, "Bi": -1.56}, "in_equilibrium_with": ["the phases into which the crystal would decompose, in its place", "solid BiPO₄ from the Materials Project", "solid YPO₄ from the Materials Project"]}}, "ground_state": {"method": "r²SCAN", "program": "our DFT code", "energy_above_hull_meV_per_atom": 22, "magnetic_order": "none"}, "notes_on_the_results": {"notes": ["Its formation energy is below zero at every Fermi level, so either the crystal takes up this defect in bulk, or a competing phase that would limit it isn't listed.", "Aligned by the mean electrostatic potential, HSE06's valence-band top lies 0.58 eV below r²SCAN's, and its conduction-band bottom 0.23 eV above r²SCAN's, whose gap is 5.43 eV with the supercell's settings. These values leave out spin–orbit coupling, which narrows the ground state's gap by 1.26 eV. Unless it is said below, a deep level stays put while those edges move, so its depth changes by that edge's shift.", "At a charge of 0, it has 8 O at 2.33 to 2.40 Å, where Bi had 8 O at 2.38 to 2.45 Å. At a charge of −2, it has 8 O at 2.27 to 2.44 Å, where Bi had 8 O at 2.38 to 2.45 Å, and one Bi atom has moved 0.8 Å towards the defect's site. At a charge of +1 the defect has the localised hole. 65% of its orbital is on one O, with 24% in all on two more O nearby. The first O's bond to P, of 1.54 Å, lengthens by 0.06 Å, and its 2 bonds to Y, of 2.34 to 2.40 Å, lengthen by between 0.14 and 0.20 Å.", "These energies put the crystal 22 meV per atom above its competing phases of other formulas, which is within the functional's error, so it is taken as level with them, which narrows the chemical potentials' range or fixes them.", "The following capture's numbers are only for information, and aren't settled, since the energy of one of its two charges isn't. At a charge of +1 the defect can capture an electron from the conduction-band bottom, which frees 5.92 eV. The atoms then move, by 2.8 amu^½ Å in mass-weighted distance, and give 1.28 eV to phonons, so the emission peaks at 4.65 eV. Of that relaxation, 0.43 eV is the correction for the cell's size, mostly for the ions' polarisation beyond it. The motion and its forces are only those within the cell. By the forces that set off that motion, the phonons' mean energy is 72 meV, and so the Huang–Rhys factor is 18. That makes the band 0.71 eV wide at half its height in the cold, and 0.76 eV at 300 K. The two states' parabolas cross 4.2 eV up, which is the classical barrier to capture without light. Any error in HSE06's gap passes into these energies.", "These further numbers aren't settled. With a calculated band mass of 0.88 free-electron masses, a hydrogen-like model would bind the hole at a charge of −1 by roughly 0.23 eV.", "At a charge of −2, but for the move of the conduction-band bottom to HSE06's, electrons are bound hardly more deeply than in the perfect crystal, if at all, and may lie on the host. So that charge isn't counted. A hole traps itself beside it by 0.32 eV, and in the perfect crystal by 0.34 eV, so the defect hardly binds it, and the energy and levels at a charge of +1 aren't counted. Whether a charge more negative than 0 is stable isn't known, since that turns on an energy that this method can't give.", "These numbers aren't settled, and are only for information. With the Fermi level at the valence-band top, the formation energy came out at −0.48 eV at a charge of +1 and 11.06 eV at −2. A localised carrier's energy is from an orbital of the distorted cell without it, and moves with its band edge from r²SCAN to HSE06. Counted from the valence-band top, the runs put the level (+1/0) at 0.32 eV and the level (0/−2) at 5.61 eV.", "An electron that might trap itself beside it wasn't sought. This Y has its usual valence at a charge of 0, so at −2 the last electrons may be trapped on the host's atoms beside it. Only the nearest neighbours are listed, so longer bonds may be left out. In such a compound of Bi, HSE06's gap may be too wide as well as too narrow, and the levels' depths err with it. The edges' error also passes into the formation energies of charged states, and of those with a shallow or localised carrier.", "The remaining notes are on the crystal's structure and ground state.", "Without spin–orbit coupling, a wide gap in r²SCAN of an oxide of Bi is typically within about 10% of the measured edge of absorption."], "on_the_method": {"known_error": "This sort of defect wasn't checked systematically, but donors' levels deeper than 0.1 eV were 0.4 eV from measured ones on average, and anion vacancies' 0.6 eV; formation energies were 0.5 eV off for Schottky and Frenkel pairs, nearly all in halides, and a like calculation of neutral oxygen vacancies was 0.8 eV off."}}, "run_times": {"this_property": ["Our DFT code, r²SCAN single point (12 atoms, 4×4×4 k-mesh): 8 s on 4 vCPUs (AMD EPYC).", "Our DFT code, HSE06 single point with band energies (12 atoms, 32 k-points, bands at 2 k-points): 12 s on 16 vCPUs (AMD EPYC).", "Our DFT code, r²SCAN single point with band energies (12 atoms, 5×5×5 k-mesh, bands at 4 k-points): 9 s on 4 vCPUs (Intel Xeon).", "Our DFT code, r²SCAN DFPT Γ-point phonons, permittivity and Born charges with their ground state (12 atoms, 4×4×4 k-mesh, further k-points of its own for the field's response): 21 s on 16 vCPUs (AMD EPYC).", "pydefect, finite-size charge corrections, 19 runs: 2 to 3 s each on 4 vCPUs (AMD EPYC), summing to 43 s.", "Its runs, timed or not, include those on the perfect crystal, and any on an element, but not those behind its hull of competing phases."]}}